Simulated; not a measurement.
{"formula": "DyBi2O4Br", "space_group": "P4/mmm", "property": "surface energy and band edges", "of": {"face": "(1 0 2)", "termination": "O, with O at 0.28 Å and Bi at 0.78 Å beneath it as cut"}, "method": {"name": "r²SCAN on a slab, with HSE06 for the band edges that are marked so", "program": "our DFT code", "known_error": "In our tests on ten faces, ionisation energies were on average 0.4 eV off in HSE06 and 0.8 in r²SCAN, and up to 1.1 and 1.7 too low (MgO), and seven faces' affinities 0.3 and 0.4 eV off on average, and up to 0.9 and 1.2; the surface energy is untested."}, "notes": ["The cut breaks 8.5 Bi–Br (3.48 Å), 4.3 Bi–O (2.23 Å) and 4.3 Dy–O (2.38 Å) bonds per nm², for the two new faces together.", "The band edges leave out the 4f levels of Dy, which may really lie in the gap and set the ionisation energy or the affinity.", "The slab is bare and stoichiometric. A learned potential (PET-OMat) chose its cut and starting positions, from which r²SCAN relaxed it, with its middle held. A reconstruction may have been missed.", "The remaining notes are on the crystal's structure and ground state.", "Dy is calculated as trivalent, with its 4f electrons held in the core, so their moment and levels are left out. Its PAW file is pslibrary's, regenerated with an added f projector that was set by agreement with VASP.", "The gap in r²SCAN is typically 20 to 30% too narrow, by our tests.", "With spin–orbit coupling a gap in r²SCAN is usually too narrow, so it needn't be nearer the real one than the gap without.", "The ground state's values with spin–orbit coupling are our DFT code's without it, plus the changes that VASP finds in r²SCAN, since our DFT code can't add it with our PAW files that hold 4f electrons in the core."], "caution": "Some of these results are doubtful; see the notes after them.", "structure": {"cell": {"a": 3.876, "c": 9.256}, "sites": [["Dy", "1a", 0, 0, 0], ["Bi", "2h", 0.5, 0.5, 0.2677], ["O", "4i", 0, 0.5, 0.1485], ["Br", "1b", 0, 0, 0.5]], "relaxed_in": "r²SCAN", "starting_structure": "a measured one from the Crystallography Open Database", "slab": {"atoms": 48, "thickness_A": 17.8, "surface_cell": {"a": 3.88, "b": 12.07, "gamma": 90.0}}}, "values": {"surface_energy_J_per_m2": 0.59, "ionisation_energy_eV": 5.96, "electron_affinity_eV": 4.15, "ionisation_energy_hse06_eV": 6.33, "electron_affinity_hse06_eV": 4.03, "gap_at_face_eV": 1.81, "tensile_surface_stress_averaged_over_directions_N_per_m": 1.0, "outer_atoms_move_out_from_slab_middle_A": {"O": -0.27}}, "ground_state": {"method": "r²SCAN", "program": "our DFT code", "energy_above_hull_meV_per_atom": 0, "magnetic_order_without_4f_moments": "none"}, "notes_on_the_results": {"notes": ["The surface stress isn't converged with thickness: a thinner slab gives 0.6 N/m.", "The values leave out spin–orbit coupling, which takes the crystal's gap from 1.81 to 1.63 eV, and can move both band edges.", "The remaining notes are on the crystal's structure and ground state.", "The ground state's band edges weren't searched for again with spin–orbit coupling, so its gap with that may be too wide."]}, "run_times": {"this_property": ["The learned potential PET-OMat, first guess at the structure, which DFT may not use (8 atoms): 9 s on 4 vCPUs (AMD EPYC).", "The learned potential PET-OMat, screening and relaxations of candidate slabs, 2 runs (at most 128 atoms): 36 s (1 face) and 4.8 min (14 faces) on 16 vCPUs (AMD EPYC).", "Our DFT code, r²SCAN relaxation in a fixed cell, 4 runs (cell with vacuum): from 16 s (48 atoms, 9 k-points, 2 steps) to 36 s (32 atoms, 10 k-points, 7 steps) on 16 vCPUs (Intel Xeon), summing to 1.8 min.", "Our DFT code, r²SCAN single point, 5 runs: from 11 s (16 atoms, 48 k-points) to 52 s (32 atoms, 9 k-points, cell with vacuum) on 4 vCPUs (Intel Xeon), summing to 2.7 min.", "Our DFT code, r²SCAN single point, 3 runs (cell with vacuum): from 15 s (48 atoms, 12 k-points) to 23 s (32 atoms, 12 k-points) on 16 vCPUs, summing to 59 s.", "Our DFT code, r²SCAN single point with band energies, 2 runs (48 atoms, cell with vacuum): 46 s (16 k-points, bands at 17 k-points) and 52 s (12 k-points, bands at 21 k-points) on 16 vCPUs (Intel Xeon).", "Our DFT code, r²SCAN single point with band energies, 2 runs (8 atoms, bands at 1 k-point): 5 s (64 k-points) and 6 s (72 k-points) on 4 vCPUs (Intel Xeon).", "Our DFT code, HSE06 single point with band energies (8 atoms, 72 k-points, bands at 2 k-points): 42 s on 16 vCPUs (Intel Xeon).", "Our DFT code, HSE06 single point, 2 runs (32 atoms, cell with vacuum): 3.0 min (9 k-points) and 4.5 min (4 k-points) on 16 vCPUs (Intel Xeon).", "Together these used 5.0 vCPU-hours.", "These runs were for 2 cuts of its faces together."]}}